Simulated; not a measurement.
{"formula": "YCuSe2", "space_group": "P2_1/c", "property": "Bader charges", "method": {"name": "r²SCAN, with Bader's analysis of the density", "program": "our DFT code", "known_error": "In our tests on over 100 crystals, our DFT code's and VASP's mean charges of an element differed by 0.01 e in the median, and by about 0.3 e at most, in perchlorates, where our DFT code's match a calculation with all the electrons."}, "notes": ["Sites are numbered by element in the order of the structure's list, and are given only where an element's atoms differ by 0.05 e or more.", "A Bader charge is not an oxidation state: in a salt it's usually smaller, and in an alloy it also counts how the atoms share the space.", "Our own script averages the atoms' charges, and gives any maximum of the density on a bond between two like atoms of a non-metal or metalloid to those atoms.", "The remaining notes are on the crystal's structure and ground state.", "r²SCAN puts Cu's and Ag's filled d levels too high, so such a compound's gap is typically 0.6 to 1.1 eV too narrow, and can close."], "caution": "The crystal's structure or ground state is in some doubt; see the notes after the results.", "values": {"mean_charges_e": {"Y": 1.95, "Cu": 0.33, "Se": -1.14}, "charges_of_unlike_sites_e": {"Se1": -1.21, "Se2": -1.07}, "mean_basin_volumes_Å3": {"Y": 15.2, "Cu": 13.7, "Se": 27.9}}, "structure": {"cell": {"a": 6.623, "b": 7.291, "c": 7.052, "beta": 96.34}, "sites": [["Y", "4e", 0.1958, 0.0437, 0.3002], ["Cu", "4e", 0.4218, 0.6542, 0.4518], ["Se", "4e", 0.0719, 0.7251, 0.4963], ["Se", "4e", 0.405, 0.1144, 0.7184]], "relaxed_in": "r²SCAN", "starting_structure": "a calculated one from the Open Quantum Materials Database"}, "ground_state": {"method": "r²SCAN", "program": "our DFT code", "energy_above_hull_meV_per_atom": 15, "magnetic_order": "none"}, "notes_on_the_results": {"notes": ["The remaining notes are on the crystal's structure and ground state.", "Another structure of this formula, one built by analogy with a form of CuScSe₂, in space group C2/m, lies 12 meV per atom below the crystal."]}, "run_times": {"this_property": ["Our DFT code, r²SCAN single point with Bader charges (16 atoms, 120 k-points): 14 s on 16 vCPUs (AMD EPYC)."]}}